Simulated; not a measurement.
{"formula": "ZnAu2F8", "space_group": "P2_1/c", "property": "doping limits", "method": {"name": "r²SCAN supercells of the charged native defects, at one k-point, corrected for their size, and set against HSE06's band edges", "program": "VASP 6.6.1, with our DFT code for the band edges and the permittivity, and pydefect 0.10.1 for the correction", "known_error": "Where two crystals' limits differed by 0.75 eV or more, the one with the lower value had reached the higher measured carrier density in 26 of 26 p-type pairs, mostly against three oxides, and 36 of 47 n-type ones, and in wide gaps the limits can be too hopeful by 0.7 eV or more."}, "notes": ["The limits are from vacancies of Zn, Au and F; the vacancy of a whole AuF₄ ion; interstitial Zn, Au and F; the antisites F on Zn, F on Au, Zn on F, Au on F, Au on Zn and Zn on Au. Of the sites of F, only three were calculated. Net charges are in brackets, with any spin. With its electrons paired, each is taken at its usual charges, or, if it has none, at growing charges of both signs, up to one that is too great for it, and beyond 4 only as far as its ions' full charges lead. Unpaired electrons are tried where one of those states has a level for them. A listed state needn't be the defect's stable one anywhere in the gap, and at a high charge may include carriers that the host traps beside it. No molecular ion was calculated as an interstitial. The supercell has 88 atoms, and its images lie 11.0 Å apart. There, at one mean-value k-point, away from Γ, VASP relaxed 113 defect structures with PBEsol, and then, with r²SCAN, each defect's best at each charge that it held. A relaxation stops, often at its first step in the second functional, once it is predicted to gain under 4 meV more in the first or 8 meV in the second, and that gain is counted. One that runs out of steps may have up to 50 meV left. The size correction (after Kumagai and Oba) uses a static permittivity of 4.1 to 6.7 by axis.", "A limit is the Fermi level at which the first of these native defects costs nothing, and says nothing of whether a dopant dissolves or is shallow. The growth may be as rich in F as the element is at 0 K, and isn't limited by the hot gas.", "The remaining notes are on the crystal's structure and ground state.", "In our tests on compounds of Rh, Ir, Pd, Pt or Au with oxygen or a halogen, the gap in r²SCAN was typically 30 to 50% narrower than HSE06's, which may itself be too wide."], "caution": "Some of these results are doubtful; see the notes after them.", "values": {"host_band_gap_eV": 3.92, "p_type_limit_above_valence_band_eV": null, "n_type_limit_below_conduction_band_eV": 0.1, "growth_for_these_limits": "the best for each doping", "are_only_lower_bounds": true}, "structure": {"cell": {"a": 5.517, "b": 5.509, "c": 10.777, "beta": 109.73}, "sites": [["Zn", "2a", 0, 0, 0], ["Au", "4e", 0.3673, 0.2057, 0.3367], ["F", "4e", 0.0674, 0.1004, 0.1914], ["F", "4e", 0.1657, 0.2052, 0.4561], ["F", "4e", 0.329, 0.6902, 0.5199], ["F", "4e", 0.4357, 0.7006, 0.2783]], "relaxed_in": "r²SCAN", "starting_structure": "a measured one from the Crystallography Open Database"}, "ground_state": {"method": "r²SCAN", "program": "our DFT code", "energy_above_hull_meV_per_atom": 0, "magnetic_order": "none"}, "notes_on_the_results": {"notes": ["Aligned by the mean electrostatic potential, HSE06's valence-band top lies 1.06 eV below r²SCAN's, and its conduction-band bottom 0.64 eV above r²SCAN's, whose gap is 2.21 eV with the supercell's settings. These values leave out spin–orbit coupling, which narrows the ground state's gap by 0.09 eV. In compounds of Au, HSE06's gap may err either way, and the limits with it, which we haven't checked. The chemical potentials are bounded by the crystal's competing phases, calculated in our DFT code with r²SCAN at 0 K. Any lower form of its own formula is ignored.", "p-type limit: not settled, since the whole cell rearranged around Zn on F (3+), which might pin first. The structures that did settle put it at −0.17 eV or more, counted from the valence-band top into the gap. Only with the Fermi level at that value would interstitial F (+) and Au on Zn (+, spin 1) cost nothing. This is with chemical potentials, counted from the elements at 0 K, of −6.25 eV for Zn, −2.53 eV for Au and −0.76 eV for F, in equilibrium with solid ZnF₂ from the Materials Project.", "In that growth, with the Fermi level at the valence-band top, the formation energies, in the order in which the donors would pin it, are 0.17 eV for interstitial F (+), 0.17 eV for Au on Zn (+, spin 1), 0.37 eV for interstitial Zn (2+), 0.27 eV for the AuF₄ vacancy (+), 0.34 eV for the F vacancy (+), 1.99 eV for interstitial Au (3+), 1.57 eV for interstitial Au (2+, spin 1/2), 2.67 eV for Au on F (2+), 1.93 eV for interstitial Zn (+, spin 1/2), 2.31 eV for interstitial Au (+), 5.62 eV for F on Au (2+), 3.14 eV for Au on F (+, spin 1/2) and 3.93 eV for Zn on F (+). Where a defect costs more at a greater charge, by these energies it never takes that charge with the Fermi level in the gap. Interstitial F (+) has 1 Au at 1.89 Å, and one F atom has moved 0.8 Å away from it.", "n-type limit: 0.10 eV, counted from the conduction-band bottom into the gap. With the Fermi level there, the Zn vacancy (2−) costs nothing. By HSE06's edges that is too near the edge to tell whether n-type doping is hindered. This is in the growth that favours n-type doping most, with chemical potentials, counted from the elements at 0 K, of −4.56 eV for Zn, 0.00 eV for Au and −1.60 eV for F, in equilibrium with elemental Au and solid ZnF₂ from the Materials Project.", "In that growth, with the Fermi level at the conduction-band bottom, the formation energies, in the order in which the acceptors would pin it, are −0.19 eV for the Zn vacancy (2−), −0.08 eV for Au on Zn (−), 0.22 eV for Zn on Au (−), 0.49 eV for the F vacancy (−), 0.53 eV for interstitial F (−), 3.40 eV for the Au vacancy (3−), 2.29 eV for F on Zn (2−, spin 1/2), 1.39 eV for the Zn vacancy (−, spin 1/2), 4.39 eV for Zn on F (3−, spin 1), 3.05 eV for Zn on F (2−, spin 3/2), 3.43 eV for the Au vacancy (2−, spin 1/2), 4.53 eV for F on Au (2−), 3.52 eV for F on Zn (−, spin 1) and 5.75 eV for F on Au (−, spin 1/2). Where a defect costs more at a greater charge, by these energies it never takes that charge with the Fermi level in the gap. For F on Zn (3−), F on Au (4−) and Zn on F (−) there is only a rough estimate from PBEsol, by which each would pin the Fermi level later. Around the Zn vacancy (2−), its 6 nearest F (at first 2.00 to 2.04 Å away) move about 0.25 Å outwards.", "F on Zn (+), F on Au (4+), F on Au (+), F on Au (3+), Zn on F (2+), Au on F (4+), Au on F (3+) and Au on Zn (2+) are left out, since each doesn't hold that charge here, and takes electrons from the valence band or from distant atoms. Zn on F (4−) and Au on F (2−) are left out, since each doesn't hold that charge here, and gives electrons to the conduction band or to distant atoms. Au on F (−) is left out, since it gave no energy, so a limit may in truth lie deeper in the gap. Whether a defect holds a charge was tested only in PBEsol or r²SCAN, so a state that is left out might be held with the Fermi level between r²SCAN's band edge and HSE06's. The n-type limit lies beyond r²SCAN's own band edge, so such a state could pin the Fermi level sooner. One of the runs for each of Zn on F (−) and Zn on F (3−, spin 1) gave no usable energy, so a cheaper form may have been missed. A hole or an electron in a wide orbital that is made of a band's own states is taken to move with that band's edge from r²SCAN to HSE06. The formation energies above include that change, which is 2.13 eV for F on Au (2+) and 0.64 eV for Zn on F (3−, spin 1).", "A self-trapped electron in the perfect crystal, which isn't counted here, costs nothing with the Fermi level 0.80 eV below the conduction-band bottom, so by this method it pins the Fermi level there first.", "The remaining notes are on the crystal's structure and ground state.", "Learned potentials relaxed some other structures of this formula and put them higher, and DFT didn't calculate them, so one may still be lower."]}, "run_times": {"this_property": ["Our DFT code, r²SCAN single point (22 atoms, 36 k-points): 16 s on 4 vCPUs (AMD EPYC).", "Our DFT code, HSE06 single point with band energies (22 atoms, 32 k-points, bands at 1 k-point): 2.0 min on 16 vCPUs (AMD EPYC).", "Our DFT code, r²SCAN single point with band energies (22 atoms, 72 k-points, bands at 4 k-points): 27 s on 4 vCPUs (AMD EPYC).", "Our DFT code, r²SCAN DFPT Γ-point phonons, permittivity and Born charges with their ground state (22 atoms, 48 k-points, further k-points of its own for the field's response): 1.8 min on 16 vCPUs (AMD EPYC).", "pydefect, finite-size charge corrections, 140 runs: 2 to 4 s each on 4 vCPUs, summing to 5.0 min.", "Its runs, timed or not, include those on the perfect crystal, and any on an element, but not those behind its hull of competing phases."]}}